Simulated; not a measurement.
{"formula": "NiSc6Br10", "space_group": "P-1", "property": "band gap", "method": {"name": "HSE06, without phonons or spin–orbit coupling, but for the values that name the coupling", "program": "dft", "known_error": "In our tests on eight compounds of Cr, Fe, Co or Ni without moments, HSE06's gap was always wider than the measured one, by 0.5 to 2.3 eV, about as much as it lay above plain r²SCAN's."}, "notes": ["Coordinates of k are in the reciprocal axes of the conventional cell."], "values": {"band_gap_eV": 1.12, "gap_type": "indirect", "valence_top_at": "zone-boundary point k = (0.5, 0, 0)", "conduction_bottom_at": "zone-boundary point k = (0.5, −0.5, 0)", "least_direct_gap_eV": 1.22, "least_direct_gap_at": "zone-boundary point k = (0.5, 0, 0)", "band_gap_with_spin_orbit_eV": 1.12}, "structure": {"cell": {"a": 6.764, "b": 8.516, "c": 8.542, "alpha": 107.55, "beta": 97.04, "gamma": 104.94}, "sites": [["Ni", "1a", 0, 0, 0], ["Sc", "2i", 0.0289, 0.7069, 0.9111], ["Sc", "2i", 0.1171, 0.0407, 0.7535], ["Sc", "2i", 0.3568, 0.1305, 0.1713], ["Br", "2i", 0.0878, 0.3704, 0.8199], ["Br", "2i", 0.2111, 0.7367, 0.6478], ["Br", "2i", 0.2624, 0.0886, 0.4622], ["Br", "2i", 0.3554, 0.4542, 0.274], ["Br", "2i", 0.4536, 0.8168, 0.0921]], "relaxed_in": "r²SCAN+rVV10", "starting_structure": "a guess, made by putting other elements into another crystal's structure, and relaxing or resizing it with learned potentials"}, "ground_state": {"method": "r²SCAN+rVV10", "program": "dft", "energy_above_hull_meV_per_atom": 0, "band_gap_eV": 0.74, "magnetic_order": "none"}, "notes_on_the_results": {"notes": ["Spin–orbit coupling doesn't change the gap in r²SCAN on this structure, and so is taken not to change HSE06's."]}, "run_times": {"this_property": ["HSE06 single point with band energies (17 atoms, 36 k-points, bands at 6 k-points): 38 s on 32 vCPUs (Intel Xeon).", "HSE06 single point (17 atoms, 36 k-points): 35 s on 32 vCPUs (Intel Xeon).", "r²SCAN single point (17 atoms, 36 k-points): 26 s on 4 vCPUs (Intel Xeon).", "r²SCAN single point (17 atoms, 96 k-points): 31 s on 16 vCPUs (Intel Xeon).", "r²SCAN single point with band energies, 3 runs (17 atoms, 60 k-points): from 23 s (bands at 30 k-points) to 51 s (bands at 179 k-points) on 16 vCPUs (Intel Xeon), summing to 1.7 min.", "r²SCAN+SOC single point with band energies (17 atoms, 36 k-points, with a search for the band edges over many further k-points): 37 s on 16 vCPUs (Intel Xeon).", "Together these used 85 vCPU-minutes.", "Of these, the runs added for a study of the band edges with spin–orbit coupling (methods run: r²SCAN, r²SCAN+SOC) used 47 vCPU-minutes.", "A calculation may also rest on runs that weren't added for it."]}}